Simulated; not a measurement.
{"material": "amorphous SiO₂/largely crystalline HfO₂ with an oxide layer of 50% C and 50% Ca", "family": "dipole layers between amorphous silica and largely crystalline hafnia", "design": {"dopant": "C", "codopant": "Ca", "share": 50}, "added_cations_1e14_per_cm2": {"C": 3.63, "Ca": 3.63}, "method": "Learned potentials made this structure. NEP89 quenched the two films, and PET-MAD relaxed them, and then, with every mass set to 25 u, melted the middle of the stack at 5000 K, held it at 3200 K for 4.5 ps, cooled it to 1400 K in 9 ps and then to 100 K, and relaxed it. r²SCAN at 500 eV (PAW, Γ point, dipole correction) then relaxed it for up to 12 steps, towards 0.12 eV/Å. Atoms tagged 0 stayed where the potentials put them, and those tagged 2 moved as one body. The undoped stacks' and crystalline oxides' values were calculated beforehand in the DFT code, with the same PAW files. A threshold shift is the vacuum step of a blank, which is the same stack with a layer of HfO₂, less this stack's. In trials with C alone, no chain of bonds joined the silica to the hafnia in 12 of 16 cells. The shift of such a cell is that of two separate faces with the oxide between them, and not of a bonded gate stack. About half of the carbon was free CO₂.", "check_against_measurements": "This method missed its check: for six elements, differences between mean shifts were 0.32 V off, where 0.25 was allowed and predicting no change gives 0.44. That supports a large change's direction, and not its size. The other quantities are unchecked. No measured shift was compared for C. No measured shift was compared for Ca.", "limits": "There is no silicon channel, gate metal or fixed charge, and the layer was put at the interface by hand. The potentials have no explicit long-range electrostatics. PET-MAD's energies favour large dipoles more than r²SCAN's do, so it probably exaggerates differences between layers. The slab's free faces can set its gap. The melt's height is fixed by an assumed volume for each oxide, which the added thickness mostly repeats.", "note": "This is one small glass. Its step scatters from glass to glass by 0.6 to 1.2 V, depending on the layer, so only the mean of many is a prediction. A state's shares are as the DFT code divides it among the atoms, and another division would give other shares.", "zero_of_the_shifts": "The blank only adds HfO₂ to HfO₂, which should shift nothing, yet its vacuum step lies 0.26 ± 0.05 V from that of the stack with no layer, for an unknown cause. So the zero of these shifts is unsure by about that much, and those from the blank were mostly more negative than the measured ones.", "threshold_shift_of_all_cells_V": {"mean": -0.777, "standard_error": 0.092, "cells": 124, "mean_from_the_stack_with_no_layer": -0.517}, "r2SCAN": {"vacuum_step_hafnia_less_silica_eV": -0.578, "slab_gap_eV": 4.33, "highest_filled_state_shares": {"Si": 0.04, "O": 0.93, "Hf": 0.0, "Ca": 0.01, "C": 0.01}, "lowest_empty_state_shares": {"Si": 0.0, "O": 0.39, "Hf": 0.61, "Ca": 0.0, "C": 0.01}, "threshold_shift_V": -1.335, "largest_force_left_eV_per_angstrom": 0.103, "dopants": {"C": {"effective_coordination_number": 2.64, "oxygen_bond_angstrom": 1.247, "share_of_its_oxygens_on_Si": 0.09, "share_of_its_oxygens_on_Hf": 0.55}, "Ca": {"effective_coordination_number": 5.16, "oxygen_bond_angstrom": 2.365, "share_of_its_oxygens_on_Si": 0.26, "share_of_its_oxygens_on_Hf": 0.63}}, "Si_O_Si_bridges": 45, "oxygens_on_one_Si": 6, "O_O_bonds": 0}, "structure_from_the_learned_potentials": {"cell_angstrom": [10.5, 10.5, 29.0], "elements": "Si Si O O O O Si Si O Si Si Si O O Si O O O O O Si Si Si O Si Si O O Si Si O Si O O O O O Si Si O O O O O O O O O O O Si O Si O O O Si O O O Si O O O O O O O O Si Si O O O O O O O O Hf Hf O Hf Hf O O Hf O O Hf Hf O O O Hf O O O O O O O Hf O O Hf Hf Hf Hf O O Hf Hf O O O Hf Hf O O O O O O Hf O O Hf Hf O O O O Hf O O Hf O O O Hf O Hf O O O O Ca O O O Ca Ca C C Ca O O O O C C O O", "tags": "01010001011101111101010101100000111011110001101110110101101000011001101012222211222222211221121212121111111222211221222111212212121221111122111111111111111111111111", "positions_angstrom": [[0.085, 1.847, 6.086], [0.781, 7.703, 8.709], [5.733, 1.923, 8.748], [2.674, 1.428, 11.467], [9.48, 2.924, 5.455], [9.494, 8.159, 6.026], [8.336, 3.964, 6.082], [2.076, 0.046, 12.186], [6.788, 7.422, 5.796], [3.396, 2.844, 11.285], [6.898, 1.877, 9.855], [4.451, 9.514, 13.636], [6.843, 3.628, 5.507], [3.151, 6.661, 11.268], [3.692, 8.186, 11.068], [2.575, 4.084, 11.888], [7.218, 5.889, 15.188], [9.716, 2.741, 12.007], [8.656, 5.58, 5.977], [7.244, 7.413, 13.185], [0.212, 9.227, 6.377], [10.229, 5.299, 9.744], [4.4, 2.756, 8.353], [0.744, 5.621, 10.95], [8.275, 7.118, 6.458], [8.661, 7.421, 9.641], [2.487, 9.306, 11.104], [4.267, 8.167, 5.015], [3.259, 9.254, 5.765], [3.869, 7.798, 8.133], [1.657, 8.867, 5.654], [5.261, 3.991, 5.768], [7.103, 2.16, 13.091], [8.747, 5.87, 10.13], [9.696, 8.122, 12.971], [4.216, 2.88, 5.143], [4.662, 8.498, 12.348], [6.788, 0.611, 12.534], [7.464, 5.829, 13.561], [3.663, 3.2, 9.712], [1.594, 2.156, 5.537], [10.28, 0.24, 5.89], [2.362, 7.375, 8.561], [4.507, 8.116, 9.622], [2.999, 10.176, 13.488], [8.092, 7.309, 8.078], [8.379, 1.63, 9.259], [4.796, 2.869, 12.116], [6.932, 3.292, 10.688], [3.715, 9.208, 7.335], [6.327, 3.336, 12.184], [7.871, 8.281, 10.783], [5.203, 6.975, 5.694], [6.451, 4.781, 12.881], [8.313, 3.641, 7.662], [7.927, 9.995, 12.874], [8.245, 8.465, 12.363], [0.012, 2.103, 7.688], [10.186, 8.008, 9.894], [4.516, 6.73, 7.134], [3.172, 1.799, 5.814], [5.078, 5.465, 5.068], [3.427, 1.845, 7.425], [0.224, 6.141, 8.397], [10.12, 3.72, 9.551], [3.462, 0.288, 5.258], [4.916, 3.97, 7.38], [5.491, 0.244, 13.359], [6.594, 0.701, 10.935], [9.313, 2.744, 8.556], [2.086, 5.613, 11.853], [0.502, 9.185, 7.996], [0.618, 0.242, 12.741], [4.348, 4.251, 22.173], [1.871, 2.496, 23.93], [4.68, 6.001, 23.984], [9.93, 2.494, 23.985], [1.871, 5.998, 23.931], [0.556, 9.586, 19.463], [10.331, 5.824, 17.748], [3.237, 9.498, 22.457], [7.12, 9.5, 23.929], [5.825, 7.747, 23.559], [0.574, 4.243, 23.56], [4.348, 0.749, 22.174], [1.82, 7.749, 21.972], [0.573, 7.744, 23.559], [2.573, 0.047, 16.171], [8.65, 0.888, 18.426], [0.576, 0.744, 23.56], [8.488, 9.497, 22.457], [4.664, 1.848, 16.646], [6.054, 5.935, 19.266], [9.6, 0.745, 22.172], [4.328, 2.427, 18.533], [7.07, 7.744, 21.972], [3.361, 4.144, 18.409], [1.871, 9.496, 23.93], [1.663, 6.834, 18.038], [7.122, 6.0, 23.932], [2.658, 0.924, 18.193], [8.068, 9.553, 20.281], [7.356, 4.409, 19.772], [5.524, 6.509, 16.449], [6.044, 2.929, 19.309], [1.142, 7.401, 19.86], [1.81, 4.181, 19.727], [3.236, 6.0, 22.458], [5.823, 0.747, 23.56], [4.679, 9.497, 23.984], [7.118, 2.496, 23.929], [10.408, 6.566, 13.972], [9.234, 9.379, 18.147], [9.931, 5.995, 23.982], [1.82, 4.247, 21.974], [0.76, 1.016, 17.037], [8.487, 2.494, 22.458], [8.487, 5.995, 22.457], [4.677, 2.501, 23.985], [0.337, 5.565, 19.926], [8.279, 6.089, 20.439], [9.76, 7.505, 18.791], [9.598, 4.243, 22.174], [8.262, 2.566, 20.396], [3.237, 2.5, 22.457], [7.07, 0.746, 21.973], [0.482, 2.36, 19.664], [5.822, 4.248, 23.561], [9.737, 2.611, 17.804], [7.067, 4.249, 21.974], [5.461, 0.518, 18.785], [1.82, 0.75, 21.972], [9.598, 7.746, 22.17], [7.093, 7.61, 19.784], [6.624, 0.049, 16.151], [2.836, 6.057, 20.32], [7.171, 0.924, 19.806], [1.67, 6.046, 13.35], [4.349, 7.749, 22.171], [9.93, 9.495, 23.984], [1.52, 0.766, 19.947], [3.055, 2.353, 20.305], [4.843, 10.369, 16.814], [7.427, 8.412, 17.988], [5.932, 4.322, 16.154], [0.76, 4.035, 17.779], [8.672, 4.362, 18.184], [7.203, 8.436, 15.733], [3.223, 9.5, 20.217], [4.01, 8.823, 18.227], [4.745, 9.0, 15.124], [6.852, 2.208, 15.669], [3.995, 6.285, 18.22], [6.134, 5.528, 15.981], [1.983, 0.654, 17.073], [10.28, 0.447, 14.881], [10.126, 6.387, 15.863], [9.403, 9.338, 16.228], [0.546, 2.967, 13.891], [8.983, 5.385, 13.323], [10.402, 2.834, 12.929], [4.207, 9.019, 19.483], [5.274, 8.67, 20.048], [9.086, 2.271, 16.022]]}, "structure_after_r2SCAN": {"cell_angstrom": [10.5, 10.5, 29.0], "elements": "Si Si O O O O Si Si O Si Si Si O O Si O O O O O Si Si Si O Si Si O O Si Si O Si O O O O O Si Si O O O O O O O O O O O Si O Si O O O Si O O O Si O O O O O O O O Si Si O O O O O O O O Hf Hf O Hf Hf O O Hf O O Hf Hf O O O Hf O O O O O O O Hf O O Hf Hf Hf Hf O O Hf Hf O O O Hf Hf O O O O O O Hf O O Hf Hf O O O O Hf O O Hf O O O Hf O Hf O O O O Ca O O O Ca Ca C C Ca O O O O C C O O", "tags": "01010001011101111101010101100000111011110001101110110101101000011001101012222211222222211221121212121111111222211221222111212212121221111122111111111111111111111111", "positions_angstrom": [[0.085, 1.847, 6.086], [0.779, 7.705, 8.725], [5.733, 1.923, 8.748], [2.694, 1.219, 11.35], [9.48, 2.924, 5.455], [9.494, 8.159, 6.026], [8.336, 3.964, 6.082], [2.015, -0.155, 12.028], [6.788, 7.422, 5.796], [3.333, 2.685, 11.241], [6.902, 1.815, 9.845], [4.345, 9.306, 13.51], [6.843, 3.628, 5.507], [3.174, 6.415, 11.133], [3.656, 7.969, 10.993], [2.415, 3.875, 11.817], [7.311, 5.629, 15.15], [9.67, 2.602, 11.998], [8.656, 5.58, 5.977], [7.23, 7.228, 13.147], [0.212, 9.227, 6.377], [10.218, 5.283, 9.762], [4.4, 2.756, 8.353], [0.68, 5.608, 11.016], [8.275, 7.118, 6.458], [8.643, 7.402, 9.633], [2.43, 9.071, 10.983], [4.267, 8.167, 5.015], [3.259, 9.254, 5.765], [3.869, 7.798, 8.133], [1.657, 8.867, 5.654], [5.261, 3.991, 5.768], [6.984, 1.983, 13.084], [8.732, 5.851, 10.114], [9.657, 8.018, 12.898], [4.216, 2.88, 5.143], [4.603, 8.255, 12.277], [6.686, 0.454, 12.481], [7.495, 5.644, 13.517], [3.636, 3.149, 9.703], [1.594, 2.156, 5.537], [10.28, 0.24, 5.89], [2.362, 7.375, 8.561], [4.541, 8.015, 9.602], [2.869, 9.908, 13.352], [8.092, 7.309, 8.078], [8.379, 1.611, 9.228], [4.713, 2.771, 12.096], [6.909, 3.192, 10.725], [3.715, 9.208, 7.335], [6.252, 3.195, 12.196], [7.804, 8.222, 10.761], [5.203, 6.975, 5.694], [6.415, 4.628, 12.898], [8.313, 3.641, 7.662], [7.804, 9.837, 12.892], [8.184, 8.336, 12.344], [0.012, 2.103, 7.688], [10.157, 8.008, 9.888], [4.516, 6.73, 7.134], [3.172, 1.799, 5.814], [5.078, 5.465, 5.068], [3.427, 1.845, 7.425], [0.245, 6.129, 8.431], [10.115, 3.703, 9.569], [3.462, 0.288, 5.258], [4.916, 3.97, 7.38], [5.316, 0.073, 13.167], [6.611, 0.59, 10.874], [9.313, 2.744, 8.556], [2.085, 5.45, 11.818], [0.502, 9.185, 7.996], [0.545, 0.083, 12.519], [4.294, 3.997, 21.937], [1.818, 2.242, 23.694], [4.627, 5.746, 23.748], [9.877, 2.239, 23.749], [1.818, 5.744, 23.695], [0.507, 9.345, 19.23], [10.287, 5.573, 17.538], [3.184, 9.243, 22.222], [7.067, 9.245, 23.693], [5.772, 7.492, 23.323], [0.52, 3.989, 23.324], [4.294, 0.494, 21.938], [1.766, 7.494, 21.736], [0.519, 7.49, 23.323], [2.509, -0.184, 15.943], [8.572, 0.635, 18.18], [0.523, 0.49, 23.324], [8.435, 9.242, 22.221], [4.593, 1.634, 16.44], [6.005, 5.687, 19.02], [9.547, 0.491, 21.936], [4.275, 2.202, 18.328], [7.017, 7.49, 21.736], [3.313, 3.906, 18.195], [1.818, 9.242, 23.694], [1.628, 6.567, 17.814], [7.068, 5.745, 23.696], [2.617, 0.68, 17.967], [8.024, 9.306, 20.046], [7.312, 4.168, 19.538], [5.499, 6.342, 16.195], [6.042, 2.672, 19.0], [1.106, 7.158, 19.629], [1.759, 3.938, 19.502], [3.183, 5.746, 22.222], [5.769, 0.493, 23.324], [4.626, 9.243, 23.748], [7.064, 2.242, 23.693], [10.442, 6.43, 13.808], [9.193, 9.132, 17.943], [9.877, 5.74, 23.746], [1.767, 3.993, 21.738], [0.703, 0.762, 16.836], [8.434, 2.24, 22.222], [8.434, 5.741, 22.221], [4.624, 2.246, 23.75], [0.293, 5.32, 19.701], [8.231, 5.84, 20.193], [9.729, 7.254, 18.56], [9.544, 3.989, 21.938], [8.221, 2.317, 20.152], [3.184, 2.245, 22.221], [7.016, 0.492, 21.737], [0.441, 2.097, 19.447], [5.769, 3.994, 23.325], [9.696, 2.367, 17.617], [7.014, 3.994, 21.738], [5.376, 0.275, 18.599], [1.767, 0.495, 21.737], [9.545, 7.492, 21.934], [7.026, 7.354, 19.563], [6.555, -0.156, 15.971], [2.794, 5.814, 20.086], [7.122, 0.682, 19.576], [1.766, 5.92, 13.324], [4.295, 7.495, 21.935], [9.877, 9.24, 23.748], [1.477, 0.51, 19.722], [3.015, 2.1, 20.076], [4.777, 10.162, 16.632], [7.386, 8.16, 17.779], [5.916, 4.137, 16.081], [0.721, 3.783, 17.574], [8.631, 4.116, 17.954], [7.137, 8.233, 15.553], [3.157, 9.242, 19.98], [3.96, 8.569, 17.997], [4.673, 8.798, 14.983], [6.818, 2.018, 15.605], [3.936, 6.031, 17.944], [6.145, 5.331, 15.855], [1.93, 0.414, 16.856], [10.204, 0.199, 14.689], [10.136, 6.187, 15.658], [9.35, 9.089, 16.023], [0.616, 2.689, 13.815], [9.003, 5.24, 13.184], [10.411, 2.629, 12.886], [4.147, 8.763, 19.253], [5.209, 8.417, 19.824], [9.067, 2.035, 15.827]]}, "run_times": ["melt and quench of 2 cells with the learned potential PET-MAD, 64 runs (164 atoms): 2,156 to 4,932 s each on 4 vCPUs (AMD EPYC, Intel Xeon).", "r²SCAN relaxation, 125 runs (164 atoms): 141 to 1,114 s each on 16 vCPUs (AMD EPYC, Intel Xeon).", "HSE06 single point, 4 runs (164 atoms): 451 to 696 s each on 16 vCPUs (AMD EPYC)."]}